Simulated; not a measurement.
{"formula": "BaHf2F11", "space_group": "Ibam", "property": "electric field gradients and quadrupole couplings", "method": {"name": "r²SCAN", "program": "dft", "known_error": "In our tests on 74 crystals, none a known magnet or with a U, 83 quadrupole couplings lay typically 10% from the measured ones, but small ones can be far off, and in four salts with nearly degenerate d orbitals Fe's Mössbauer splittings were mostly 1.6 to 3 times too large."}, "notes": ["The gradients are for atoms at rest. Vzz is the tensor's principal value of largest size. A coupling is the size of eQVzz/h, for the isotope's tabulated quadrupole moment Q (Stone, IAEA, INDC(NDS)-0833, 2021). A site's number counts its element's sites in the structure's order.", "Spin–orbit coupling is left out, which can move the gradients at and beside Hf. In our tests it moved some heavy elements' by next to nothing, and Bi's in Bi₂Se₃ by over half.", "The gradients are those of the magnetic state, whose order, uneven filling of the orbitals or slight distortion can give a site a gradient or an asymmetry that the structure's symmetry forbids. Where it makes a site's atoms differ, the largest is given. An NQR line leaves out the hyperfine field of that order, which would split it.", "The remaining notes are on the crystal's structure and ground state.", "r²SCAN can give a metal moments that are too large, or that the real one lacks, and can choose the wrong order."], "caution": "Some of these results are doubtful; see the notes after them.", "structure": {"cell": {"a": 7.806, "b": 10.411, "c": 12.194}, "sites": [["Ba", "4a", 0, 0, 0.25], ["Hf", "8j", 0.1269, 0.3214, 0], ["F", "4d", 0.5, 0, 0], ["F", "8j", 0.1351, 0.718, 0], ["F", "16k", 0.1002, 0.1945, 0.1234], ["F", "16k", 0.2471, 0.0813, 0.3833]], "relaxed_in": "r²SCAN", "starting_structure": "a calculated one from the Alexandria database"}, "values": {"sites": {"Ba": {"Vzz_1e21_V_per_m2": 1.98, "asymmetry": 0.82, "Vzz_axis": "along a", "isotope": "137Ba", "quadrupole_coupling_size_MHz": 11.3, "highest_NQR_line_MHz": 6.25}, "Hf": {"Vzz_1e21_V_per_m2": 23.5, "asymmetry": 0.49, "isotope": "177Hf", "quadrupole_coupling_size_MHz": 1917, "highest_NQR_line_MHz": 401}, "F1": {"Vzz_1e21_V_per_m2": 9.14, "asymmetry": 0.05}, "F2": {"Vzz_1e21_V_per_m2": 8.64, "asymmetry": 0.12}, "F3": {"Vzz_1e21_V_per_m2": -4.33, "asymmetry": 0.57}, "F4": {"Vzz_1e21_V_per_m2": -3.66, "asymmetry": 0.86}}}, "ground_state": {"method": "r²SCAN", "program": "dft", "energy_above_hull_meV_per_atom": 106, "magnetic_order": "ferromagnetic", "kind_of_order_is_decided_in_this_method": false}, "notes_on_the_results": {"notes": ["At Hf, F1, F2, F3 and F4, a coarser mesh of k-points may change the gradient by up to a quarter, or by 0.04 × 10²¹ V/m² where it is small.", "Where the asymmetry is near 1, Vzz's sign and axis say little.", "The remaining notes are on the crystal's structure and ground state.", "The magnetic order is undecided, since a rougher run with opposed spins, which are slight within the atomic spheres, ended near or below parallel spins and wasn't followed up.", "The ground state's Fermi level lies about 0.1 eV below a gap of about 7.5 eV, with 2 holes between them for every 28 atoms. The crystal's carriers and moments are those of holes in its anions' p bands. A functional without exact exchange spreads such holes too far, and so can a hybrid on the same symmetric structure. A real crystal would probably trap them, on single anions or in bonds between two, and not be a magnetic metal."]}, "run_times": {"this_property": ["r²SCAN single point with electric field gradients, 2 runs (28 atoms, spin-polarised): 52 s (144 k-points) and 86 s (256 k-points) on 16 vCPUs (AMD EPYC)."]}}